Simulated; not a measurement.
{"formula": "CaFeO3", "space_group": "P2_1/c", "property": "magnetocrystalline anisotropy and orbital moments", "method": {"name": "r²SCAN with spin–orbit coupling, by second variation with a local stand-in for r²SCAN's exchange–correlation kernel in the spins' response", "program": "dft", "known_error": "On 20 ferromagnetic metals in our tests, given their measured structures and orders, it had the measured easy direction for 15 and the anisotropy constant within a factor of two for 10, but another order can reverse its sign."}, "notes": ["The finest k-mesh has 1,536 points, with 123 empty bands and a smearing of 0.1 eV.", "An element's sites are numbered as they come in the structure.", "The remaining notes are on the crystal's structure and ground state.", "The measured crystal that matches it was made under high pressure, and may be only metastable at normal pressure.", "r²SCAN+U can choose the wrong magnetic order, or give one to a crystal that really has none."], "caution": "The crystal's structure or ground state is in some doubt; see the notes after the results.", "values": {"anisotropy_constant_MJ_per_m3": null}, "structure": {"cell": {"a": 5.311, "b": 5.363, "c": 9.204, "beta": 125.19}, "sites": [["Ca", "4e", 0.2421, 0.0401, 0.75], ["Fe", "2a", 0, 0, 0], ["Fe", "2d", 0.5, 0, 0.5], ["O", "4e", 0.1724, 0.2157, 0.4632], ["O", "4e", 0.2478, 0.7102, 0.4634], ["O", "4e", 0.3171, 0.0139, 0.247]], "relaxed_in": "r²SCAN+U (U = 2.5 eV on Fe)", "starting_structure": "a calculated one from the Materials Project"}, "ground_state": {"method": "r²SCAN+U", "program": "dft", "energy_above_hull_meV_per_atom": 0, "magnetic_order": "ferromagnetic"}, "notes_on_the_results": {"notes": ["None of the figures below is given as a value, since it is an oxide or a halide that comes out as a metal, which is often false and then spoils the anisotropy.", "Spin–orbit coupling is added to the collinear state by second variation. In r²SCAN the spin moments within atomic spheres are Fe1 2.99, Fe2 3.43, O1 0.14, O2 0.14, O3 0.15 μB. This calculation leaves out the U, so its moments and gap differ from the ground state's. The net spin moment gives μ₀M = 0.86 T.", "The easiest direction comes out as [1 0 −0.13]. Spins along b cost 0.0138 meV per magnetic atom more, and along [1 0 0.82], the hardest, 0.0378. The barrier between the first two is K = 0.041 MJ/m³, to within about 0.004 from the k-points and their smearing.", "Orbital moments within atomic spheres, in second variation, with the spins along [1 0 −0.13] and then along b, and positive where parallel to the atom's spin: Fe1 0.008 and 0.008; Fe2 0.011 and 0.010; O3 0.003 and 0.003 μB.", "The remaining notes are on the crystal's structure and ground state.", "The crystal's structure is within 0.1 Å of space group Pnma.", "The crystal comes out as a metal with its U, which suits insulators: a U favours moments, and an order of charges or orbitals that would open a gap can be missed."]}, "run_times": {"this_property": ["r²SCAN single point with force-theorem magnetic anisotropy, 2 runs (20 atoms, 192 k-points, spin-polarised): 66 s and 6.0 min (1,536-point k-mesh for the non-self-consistent bands) on 16 vCPUs.", "pymatgen, Ewald sums of magnetic dipoles: 1 s on 4 vCPUs (AMD EPYC).", "Together these used 1.9 vCPU-hours."]}}